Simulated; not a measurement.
{"formula": "Bi2Te2O7", "space_group": "C2/m", "property": "elastic stiffness", "method": {"name": "r²SCAN, from the stresses under strains of about 1% with the atoms relaxed, at 0 K", "program": "dft", "known_error": "In our tests of r²SCAN on semiconductors and insulators without moments, the bulk modulus was typically 6% from the measured one (167 crystals), and the shear modulus 4%, mostly too high (57)."}, "notes": ["The constants are the independent ones, in Voigt's notation, with x along a and y in the plane of a and b.", "The first three moduli are a polycrystal's, as Hill's means of Reuss's and Voigt's bounds, and they give the sound speeds and the Debye temperature. The hydrostatic bulk modulus is a single crystal's, in the limit of zero pressure. The minimum conductivity is Cahill's estimate of what vibrations alone would carry in the same solid fully disordered, at high temperature, and isn't the crystal's.", "An elastically stable crystal can still have unstable vibrations.", "The values leave out spin–orbit coupling.", "The remaining notes are on the crystal's structure and ground state.", "With spin–orbit coupling a gap in r²SCAN is usually too narrow, so it needn't be nearer the real one than the gap without."], "caution": "Some of these results are doubtful; see the notes after them.", "values": {"bulk_modulus_GPa": 34.5, "shear_modulus_GPa": 20.6, "young_modulus_GPa": 51.6, "poisson_ratio": 0.25, "elastically_stable": true, "elastic_constants_GPa": {"C11": 141, "C12": 14.1, "C13": 46.3, "C22": 47.9, "C23": 8.4, "C33": 50.5, "C44": 12.3, "C55": 49.5, "C66": 9.0, "C15": 18.7, "C25": 0.5, "C35": 18.1, "C46": 0.7}, "density_g_per_cm3": 7.04, "hydrostatic_bulk_modulus_GPa": 27.0, "bulk_modulus_bounds_GPa": [27.0, 41.9], "shear_modulus_bounds_GPa": [15.7, 25.6], "universal_anisotropy_index": 3.7, "bulk_over_shear_modulus": 1.67, "young_moduli_along_x_y_z_GPa": [97.9, 45.9, 31.9], "linear_compressibilities_along_x_y_z_per_TPa": [-0.14, 17.6, 19.6], "longitudinal_sound_speed_km_per_s": 2.97, "transverse_sound_speed_km_per_s": 1.71, "mean_sound_speed_km_per_s": 1.9, "debye_temperature_K": 221, "minimum_lattice_thermal_conductivity_W_per_m_K": 0.54}, "structure": {"cell": {"a": 8.161, "b": 7.837, "c": 5.853, "beta": 98.38}, "sites": [["Bi", "4g", 0, 0.277, 0], ["Te", "4i", 0.2463, 0, 0.5756], ["O", "2c", 0, 0, 0.5], ["O", "4i", 0.4999, 0, 0.2273], ["O", "8j", 0.2331, 0.1877, 0.7768]], "relaxed_in": "r²SCAN", "starting_structure": "a calculated one from the Alexandria database"}, "ground_state": {"method": "r²SCAN", "program": "dft", "energy_above_hull_meV_per_atom": 52, "magnetic_order": "none"}, "notes_on_the_results": {"notes": ["The crystal is so anisotropic that its polycrystal's moduli are only a rough guide.", "The remaining notes are on the crystal's structure and ground state.", "The crystal lies 52 meV per atom above another structure of this formula, one from the Materials Project in space group Pbcn.", "Without spin–orbit coupling, a wide gap in r²SCAN of an oxide of Bi is typically within about 10% of the measured edge of absorption."]}, "run_times": {"this_property": ["r²SCAN relaxation in a fixed cell for the elastic constants, 8 runs (11 atoms, 96 k-points): from 20 s (7 steps) to 90 s (6 steps) on 4 vCPUs, summing to 6.2 min.", "r²SCAN relaxation in a fixed cell for the elastic constants (11 atoms, 96 k-points, 7 steps): 13 s on 16 vCPUs (Intel Xeon).", "Together these used 28 vCPU-minutes."]}}